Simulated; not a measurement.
{"formula": "FeAl2O4", "space_group": "Fd-3m", "property": "relaxed structure and ground state", "method": {"name": "HSEsol", "program": "dft", "in_general": "The crystal is relaxed with density functional theory in a plane-wave PAW code, using HSEsol, a hybrid of PBEsol with a quarter of exact exchange at short range, with spin. DFT starts from a learned potential's guess (PET-MAD or PET-OMat) where that lies near the starting structure, and from the starting structure too where the guess goes far. A few collinear magnetic orders are tried wherever a moment survives, and the relaxation keeps the starting symmetry unless such an order lowers it. All this is at 0 K, for perfectly ordered crystals, without zero-point energy, spin–orbit coupling, a Hubbard U or long-range dispersion forces. Here r²SCAN relaxes each crystal first and searches its magnetic orders. HSEsol then relaxes it again on a coarser k-mesh, and its energy is corrected to the usual mesh by the change that r²SCAN shows between the two. In HSE06, where we tested it, that leaves an error of about 2 meV per atom in an insulator, and up to 20 in a metal. Where both functionals give a crystal no moments and a gap of over 0.15 eV, and r²SCAN shows that the coarser mesh displaces its structure, that is corrected in the same way.", "caveats": ["HSEsol keeps HSE06's screening length, which HSE06's authors chose partly by its agreement with 13 solids' measured band gaps, and this crystal may have been among them."]}, "values": {"volume_Å3_per_atom": 9.43, "density_g_per_cm3": 4.37, "formation_energy_eV_per_atom": -2.797, "band_gap_eV": 3.34, "least_direct_gap_eV": 3.53, "magnetic_order": "antiferromagnetic", "net_spin_moment_μB_per_formula_unit": 0.0, "largest_atomic_spin_moment_μB": 3.28}, "structure": {"origin_choice": 2, "cell": {"a": 8.084}, "sites": [["Fe", "8a", 0.125, 0.125, 0.125], ["Al", "16d", 0.5, 0.5, 0.5], ["O", "32e", 0.2651, 0.2651, 0.2651]], "relaxed_in": "HSEsol", "starting_structure": "a calculated one from the Materials Project", "before_relaxation": {"space_group": "Fd-3m", "origin_choice": 2, "cell": {"a": 8.127}, "sites": [["Fe", "8a", 0.125, 0.125, 0.125], ["Al", "16d", 0.5, 0.5, 0.5], ["O", "32e", 0.2652, 0.2652, 0.2652]]}}, "notes_on_the_results": {"notes": ["Relaxed FeAl₂O₄: space group Fd-3m, 14 atoms in the primitive cell, 9.43 Å³ per atom, 4.37 g/cm³", "Neighbours: Fe has 4 O at 1.96 Å [FeO₄ tetrahedron]. Al has 6 O at 1.91 Å [AlO₆ octahedron, angles 82 to 98°]. O has 3 Al at 1.91 Å and 1 Fe at 1.96 Å. The shortest Al–Al distance is 2.86 Å, Fe–Al 3.35 Å and Fe–Fe 3.50 Å.", "Formation energy: −2.797 eV per atom, from ferromagnetic bcc Fe (space group Im-3m), fcc Al (space group Fm-3m) and O₂ molecules.", "Magnetism: antiferromagnetic, with no net moment. Spins are opposed in all of the Fe–Fe pairs at 3.50 Å. The spins form alternating (100) layers, 2.0 Å apart. The moments within atomic spheres, whose radii are about 0.4 of each atom's shortest bond and so grow with it, are Fe ±3.28, O ±0.04 μB. r²SCAN searched the magnetic orders from 20 collinear starts, and its best with opposed spins was then relaxed in HSEsol, as were parallel spins. In HSEsol it lies 17.6 meV per Fe below them. In r²SCAN itself, the best order with opposed spins lies 25 meV per Fe below parallel spins.", "This order strains the crystal by up to 1.6% and shifts atoms by up to 0.02 Å, which is averaged out in the structure above.", "r²SCAN had relaxed the crystal to 9.61 Å³ per atom.", "Band gap (HSEsol): 3.34 eV, indirect, from X to Γ. The least direct gap is 3.53 eV, at X. On this structure r²SCAN's gap is 0.74 eV, and its least direct gap is 0.76 eV."]}, "run_times": {"this_calculation": ["r²SCAN single point, 29 runs: from 3 s (14 atoms, 5×5×5 k-mesh, light settings) to 53 s (14 atoms, 7×7×7 k-mesh, spin-polarised) on 4 vCPUs, summing to 8.4 min.", "r²SCAN single point, 5 runs (28 atoms, spin-polarised): from 5 s (64 k-points, light settings) to 1.7 min (350 k-points) on 16 vCPUs, summing to 2.4 min.", "r²SCAN relaxation, 5 runs (spin-polarised): from 25 s (14 atoms, 7×7×7 k-mesh, 5 steps) to 90 s (14 atoms, 5×5×5 k-mesh, 10 steps) on 16 vCPUs, summing to 4.8 min.", "HSEsol single point, 4 runs (14 atoms, 4×4×4 k-mesh, spin-polarised): 28 to 79 s each on 16 vCPUs, summing to 3.5 min.", "PBEsol+U single point, 4 runs (14 atoms, 16 k-points, spin-polarised): 5 to 10 s each on 4 vCPUs, summing to 29 s.", "PBEsol+U search for the lowest filling of the orbitals, 2 runs (14 atoms, 16 k-points, spin-polarised, light settings): 9 to 15 s each on 4 vCPUs (Intel Xeon).", "HSEsol relaxation, 2 runs (14 atoms, 4×4×4 k-mesh, spin-polarised): 2.9 min (5 steps) and 5.0 min (4 steps) on 16 vCPUs (Intel Xeon).", "r²SCAN single point with band energies (14 atoms, 7×7×7 k-mesh, bands at 107 k-points, spin-polarised): 16 s on 16 vCPUs (AMD EPYC).", "r²SCAN single point with band energies (14 atoms, 7×7×7 k-mesh, bands at 6 k-points, spin-polarised): 54 s on 4 vCPUs (Intel Xeon).", "HSEsol single point with band energies (14 atoms, 75 k-points, bands at 1 k-point, spin-polarised): 1.8 min on 16 vCPUs (Intel Xeon).", "Together these used 6.2 vCPU-hours."]}}